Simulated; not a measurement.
{"subject": "Diffusion of one Zr adatom on Si(111), with one Cl on each top Si atom", "series": ["Adatoms on Si(111), with one Cl on each top Si atom, in which the adatom changes"], "substrate": "The cell has Cl₉H₉Si₅₄ and one adatom, in 11.53 × 11.53 Å at 120°, and is 26.1 Å high. The slab was cut from the bulk crystal, with 3 bilayers and an H-capped back. The lowest bilayer and its H are held. Its lattice constants are r²SCAN+rVV10's. The clean slab was relaxed in each semilocal method, also from one random shake, which found nothing lower by over 0.02 eV.", "method": {"r²SCAN+rVV10": "Plane-wave PAW in the DFT code, with a cutoff of 510 eV (the middle of a smooth one), 2 × 2 k-points centred on Γ, Gaussian smearing of 0.01 eV extrapolated to zero, and a dipole correction. Spin is collinear, with a free moment. Each site and saddle is converged to 0.03 eV/Å on DFT's own forces, and each saddle's DFT curvature along its path is negative or nearly zero, unless a doubt says otherwise. Forces had an SCF tolerance of 1e-6 eV an atom, which is looser than the default. Each energy had the default, and the program's search for lower electronic states.", "rev-vdW-DF2": "Converged in the same way in the same cell, with a cutoff of 510 eV. Its points began at r²SCAN+rVV10's, and it had no search of its own for other sites or paths.", "PBEsol": "Converged in the same way in the same cell, with a cutoff of 510 eV. Its points began at r²SCAN+rVV10's, and it had no search of its own for other sites or paths.", "HSE06+D3(BJ)": "Single points on r²SCAN+rVV10's structures, at 510 eV, with the search for lower electronic states. D3 has its published weights, under which its coefficients can jump along a path, so the barriers are HSE06's without it. Only each route's highest saddle was repeated.", "search": "The learned potential PET-MAD-S v1.6.0, corrected to this case's 3 r²SCAN+rVV10 points, proposed the structures. From 8 unlike places it found 0 sites and traced 0 paths between sites. Exchange with the surface's atoms isn't covered. Every energy here is DFT's, but which sites a saddle joins, and the stability of each point in other directions, rest on that corrected potential. Two uncorrected potentials also relaxed starts on and between the surface's caps, and gave no new low site. Routes that stop at a minimum beneath the surface weren't sought.", "left_out": "The energies have no zero-point or thermal part, and no spin–orbit coupling. The cell is neutral, and the surface has no defects but those named."}, "known_errors": ["Against 87 measured barriers on flat faces, mostly of metals, r²SCAN+rVV10's median error is 26% (0.08 eV), more often too high than too low, which misses our mark of 20%. Between cases that share an adatom or a substrate and differ by over 0.1 eV, it has the right order in 169 of 186 pairs, with a mean error of 47% of the mean difference. The measurements have errors too, and those of different laboratories sometimes differ severalfold. Only 9 of them aren't on metals (Ge(001), Si(001), TiO2(110), graphene), and there the median error is 31% (0.09 eV), or 26% in PBEsol.", "Against 26 measured adsorption energies of metal atoms, nearly all on metals, r²SCAN+rVV10's median error is 26% (0.53 eV; always guessing the measured median gives 15%), and it binds too strongly in 21. That misses our mark of 10%.", "A harder search from other starts, begun on another potential, was made for 19 random cases of this sort (4 slower ones, on the less symmetric faces above all, had not ended, and may do worse). It changed 1 of 18 barriers by over 0.03 eV (+0.12 eV), and 3 more had a value in only one of the searches. Rearranged structures are only met by chance, and it met one over 0.1 eV below the usual search's lowest in 4 of those cases. In one its lowest site was 0.1 eV (3%) lower.", "Thicker or wider slabs of this sort weren't tried with an adatom."], "meanings": "An adsorption energy is from the clean slab and the free atom, and is negative where the atom binds. A barrier for hopping is the highest saddle on the lowest route that was found from the adatom's lowest site to a copy of it, less that site's energy. A structure counts as rearranged, and not as a site, if an atom of the slab has left its place, or if the adatom lies over 2 Å below where it would touch the slab from above (by covalent radii). The capping Cl isn't counted in that height, so a site may lie between the caps or under them. At a site no such Cl has come off the slab.", "energies_eV": {"adsorption energy in the rearranged structure": {"r²SCAN+rVV10": -6.416, "rev-vdW-DF2": -6.801, "PBEsol": -7.156, "HSE06+D3(BJ)": -6.544}}, "not_found": ["r²SCAN+rVV10 has no barrier for hopping in the easiest direction, as the starts that were followed sank or reacted on the learned potential. That is no proof that DFT has no site on the surface."], "agreement_between_methods": ["They agree on the sign of each energy that more than one of them gives."], "sites_and_saddles_in_r²SCAN+rVV10": {"rearranged structure": {"nearest_neighbours_A": "2 Cl at 2.34, 1 Cl at 2.68, 1 Cl at 2.69", "height_over_the_clean_slab's_outermost_atom_A": 0.34, "most_displaced_atom_of_the_slab": "Cl, by 1.77 Å, with its neighbours 1 Zr at 2.34 Å", "adatom's_Hirshfeld_moment_muB": 0.0, "highest_filled_and_lowest_empty_level_at_the_sampled_k_points_from_the_vacuum_eV": {"r²SCAN+rVV10": [-5.78, -4.73], "HSE06+D3(BJ)": [-6.09, -4.57]}, "atoms_around_the_adatom_A": "Zr 0.00 0.00 0.00; Cl -0.91 1.62 1.42; Cl 0.93 -1.61 1.42; Cl -2.29 -1.32 -0.40; Cl 2.31 1.33 -0.35; Si -0.91 1.56 -2.27; Si 0.90 -1.56 -2.27; Si -0.86 -0.50 -3.40; Si -2.75 -1.59 -2.57; Si 2.80 1.62 -2.51"}}, "clean_surface": {"band_edges_on_a_Γ_centred_3x3_mesh_from_the_vacuum_eV": {"r²SCAN+rVV10": [-5.93, -4.74], "HSE06+D3(BJ)": [-6.26, -4.64]}, "the_same_at_the_k_points_of_the_adatom's_runs,_which_can_miss_the_edges": {"r²SCAN+rVV10": [-5.93, -4.74], "HSE06+D3(BJ)": [-6.26, -4.64]}}, "free_atom": {"moment_muB": {"r²SCAN+rVV10": 4.0, "rev-vdW-DF2": 2.0, "PBEsol": 4.0, "HSE06+D3(BJ)": 4.0}, "note": "Each is that method's lowest state, while the real atom has 2 unpaired electrons (by ASE's table)."}, "run_times": ["r²SCAN+rVV10 relaxation of a clean slab (72 atoms): 63 s on 16 vCPUs (AMD EPYC).", "search for sites and paths on the learned potential PET-MAD-S v1.6.0 (73 atoms): 105 s on 8 vCPUs (AMD EPYC).", "r²SCAN+rVV10 single points that steer the search in the DFT code (73 atoms): 15 s on one H100.", "search for sites and paths on the learned potential PET-MAD-S v1.6.0, corrected to the DFT points so far, 2 runs (73 atoms): 60 to 85 s each on 8 vCPUs (AMD EPYC, Intel Xeon).", "r²SCAN+rVV10 points that settle a minimum, and its search for lower states, in the DFT code (73 atoms): 27 s on one H100.", "search for sites between the caps, on the learned potential PET-MAD-S v1.6.0 (73 atoms): 41 s on 16 vCPUs (Intel Xeon).", "search for sites between the caps, on the learned potential PET-OMat-S v1.0.0 (73 atoms): 55 s on 16 vCPUs (AMD EPYC).", "r²SCAN+rVV10 single point of a clean slab, with the search for lower states, in the DFT code (72 atoms): 93 s on 16 vCPUs (AMD EPYC).", "r²SCAN+rVV10 states of a free atom in the DFT code (1 atoms): 112 s on 8 vCPUs (AMD EPYC).", "r²SCAN+rVV10 single point of a clean slab, for its band edges, in the DFT code (72 atoms): 9 s on one H200.", "rev-vdW-DF2 relaxation of a clean slab, 2 runs (72 atoms): 29 to 135 s each on 16 vCPUs (AMD EPYC).", "rev-vdW-DF2 single point of a clean slab, with the search for lower states, in the DFT code (72 atoms): 70 s on 16 vCPUs (AMD EPYC).", "rev-vdW-DF2 states of a free atom in the DFT code (1 atoms): 83 s on 8 vCPUs (AMD EPYC).", "rev-vdW-DF2 points that settle a minimum, and its search for lower states, in the DFT code (73 atoms): 33 s on one H100.", "PBEsol relaxation of a clean slab, 2 runs (72 atoms): 15 to 85 s each on 16 vCPUs (AMD EPYC).", "PBEsol single point of a clean slab, with the search for lower states, in the DFT code (72 atoms): 77 s on 16 vCPUs (AMD EPYC).", "PBEsol states of a free atom in the DFT code (1 atoms): 55 s on 8 vCPUs (AMD EPYC).", "PBEsol points that settle a minimum, and its search for lower states, in the DFT code (73 atoms): 22 s on one H100.", "HSE06+D3(BJ) single point of a clean slab, with the search for lower states, in the DFT code (72 atoms): 25 s on one H200.", "HSE06+D3(BJ) states of a free atom in the DFT code (1 atoms): 553 s on 8 vCPUs (Intel Xeon).", "HSE06+D3(BJ) single point of a clean slab, for its band edges, in the DFT code (72 atoms): 11 s on one H200.", "HSE06+D3(BJ) single points, with the search for lower states, in the DFT code (73 atoms): 21 s on one H100."]}